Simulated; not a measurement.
{"formula": "AgInO2", "space_group": "R-3m", "property": "band gap under pressure", "method": {"name": "r²SCAN, from cells of slightly less and more volume with the shape and atoms relaxed, at 0 K", "program": "dft", "known_error": "In our tests of r²SCAN on nine mostly stiff crystals without moments, the gap's dE/d ln V was on average 1.0 eV from the measured one and its dE/dP 7 meV per GPa, though a soft crystal's error per GPa can be many times that."}, "notes": ["The remaining notes are on the crystal's structure and ground state.", "r²SCAN puts Cu's and Ag's filled d levels too high, so such a compound's gap is typically 0.8 to 1.5 eV too narrow, and can close."], "values": {"gap_slope_with_pressure_meV_per_GPa": 17.8, "gap_slope_with_log_volume_eV": -2.18, "least_direct_gap_slope_with_log_volume_eV": -3.08, "hydrostatic_bulk_modulus_GPa": 122}, "structure": {"cell": {"a": 3.284, "c": 18.951}, "sites": [["Ag", "3a", 0, 0, 0], ["In", "3b", 0, 0, 0.5], ["O", "6c", 0, 0, 0.11]], "relaxed_in": "r²SCAN", "starting_structure": "a measured one from the Crystallography Open Database"}, "ground_state": {"method": "r²SCAN", "program": "dft", "energy_above_hull_meV_per_atom": 0, "band_gap_eV": 0.73, "magnetic_order": "none"}, "notes_on_the_results": {"notes": ["With 2% less and more volume (steps of 0.02 in ln V), and the shape and atoms relaxed, the pressure changes by +2.55 and −2.34 GPa, which is a bulk modulus of 122 GPa. Each 1% of volume changes a by 0.43% and c by 0.15%.", "The r²SCAN gap changes by +43 meV when squeezed and by −44 meV when stretched, so dE/d ln V is −2.18 eV and dE/dP is 17.8 meV per GPa.", "The least direct gap changes by +62 meV when squeezed and by −62 meV when stretched, so its dE/d ln V is −3.08 eV and its dE/dP is 25.2 meV per GPa."]}, "run_times": {"this_property": ["r²SCAN relaxation in a fixed cell, 5 runs (4 atoms, 722 k-points): from 7 s to 28 s (both of those: 3 steps) on 4 vCPUs, summing to 81 s.", "r²SCAN single point with band energies, 3 runs (4 atoms, 400 k-points, bands at 61 k-points): 8 to 9 s each on 4 vCPUs (Intel Xeon), summing to 26 s.", "Together these used 7.1 vCPU-minutes."]}}